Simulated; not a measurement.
{"molecule": "SnMe3", "what": "The cross section and rate for the ionisation of trimethyltin by electrons, with its polarisability, in the gas", "formula": "C3H9Sn", "ligands": {"Me": "methyl"}, "about": "Each species is calculated as one molecule in vacuum, in its lowest form found. Molecules are chosen to fill series, and some have never been made.", "series": ["The ions of MMe3, in the gas", "The ions of SnMe2X, in the gas", "The ions of SnX3, in the gas", "The ions of SnH₃₋ₙMeₙ, in the gas", "The ions of SnMeₙ, in the gas", "The ions of SnMe₃₋ₙEtₙ, in the gas", "The ions of SnMe₃₋ₙ(vinyl)ₙ, in the gas", "The ions of SnMe₃₋ₙ(SiH3)ₙ, in the gas", "The ions of SnMe₃₋ₙFₙ, in the gas", "The ions of SnMe₃₋ₙClₙ, in the gas", "The ions of SnMe₃₋ₙBrₙ, in the gas", "The ions of SnMe₃₋ₙIₙ, in the gas", "The ions of SnMe₃₋ₙ(NH2)ₙ, in the gas", "The ions of SnMe₃₋ₙ(NMe2)ₙ, in the gas", "The ions of SnMe₃₋ₙ(OH)ₙ, in the gas", "The ions of SnMe₃₋ₙ(OMe)ₙ, in the gas"], "method": {"structure": "The lowest form found of the neutral, a doublet, from starts that the learned potential OrbMol-v2 proposed. It was relaxed in ωB97X-D3(BJ), in PySCF.", "cross_section": "The binary-encounter-Bethe (BEB) model of Kim and Rudd (Phys. Rev. A 50, 3954), a formula with no fitted constant, on the binding and kinetic energies of Hartree–Fock orbitals from PySCF 2.15.1. Those are in def2-TZVP. The level with the largest share (94%) of the orbital that ωB97X-D3(BJ)'s ion lacks is moved to ωB97M-V's vertical ionisation energy, as is any that lies above that, and the others keep Hartree–Fock's energies, which are often too deep. The rates depend strongly on those levels, so they're rougher than the peak. It's the total over all the ions that a collision gives, but leaves out excitation followed by autoionisation. Orbitals of like energies are listed together. Atoms beyond Ne have that basis uncontracted, and SBKJC core potentials, after Huo and Kim (Chem. Phys. Lett. 319, 576). Ionisation from those cores is left out.", "on_G₀W₀'s_levels": "The same sum, on ωB97X-D3(BJ)'s orbitals in that basis, with their binding energies from PySCF's G₀W₀ (density-fitted, by analytic continuation), and with no level moved. Each estimates a band of the photoelectron spectrum, without spin–orbit coupling, though beyond about 20 eV a real band often breaks up into satellites. Levels that DFT puts deeper than 40 eV only keep DFT's energies, and are marked so. A level's make-up is Löwdin's, in the free atoms' orbitals. Each spin has levels of its own, which only roughly stand for the ion's multiplets.", "dipole_and_polarisability": "ωB97M-V without its VV10 term, in PySCF, with all electrons in x2c-TZVPPall and diffuse functions. The polarisability is the electronic part alone, from the dipole in small static fields."}, "checks_against_measurements": ["On 13 measured peak cross sections of main-group molecules (etchants, CO2 and halides of Si, Ga, Ge and Sn), BEB on Hartree–Fock's levels is off by a mean of 1.54 Å² (20.6%), and it misses the limits that were set beforehand (20% in values, 50% in their differences, and 85% of those with the right sign). Its mean signed error is -9.8%, and its largest is 3.71 Å². Its differences between related molecules are 38% off, and 10 of the 11 that are clearly not zero have the right sign. On those 13, BEB on G₀W₀'s levels is off by 22.7%, and misses the limits too. On 7 more (alcohols, oxides of nitrogen and C2H2), which are too few to judge, the two are off by 12.5% and 20.6%, or 16.1% and 19.5% with a rough value for SiMe4.", "The rates, and the cross sections away from the peak, aren't checked.", "On 240 measured photoelectron bands up to 20 eV, of 50 small closed-shell molecules with no metal (matched in order), G₀W₀ is off by a mean of 0.24 eV (1.6%) and at most 1.0 eV, which passes the limit of 3% that was set beforehand. On 58 measured first bands of closed shells, many with heavy atoms, G₀W₀ is off by a mean of 0.15 eV (1.3%) and at most 0.5 eV, which passes the limit of 3% that was set beforehand. Radicals' aren't checked.", "On 16 measured polarisabilities (of hydrides, halides, three metallocenes and OsO4), ωB97M-V is off by a mean of 0.31 Å³ (3.6%), which passes the limit of 6% that was set beforehand, as do its trends. It had no case like this one, so this counts as unchecked."], "vertical_ionisation_energy_eV": {"ωB97M-V": 7.2, "PBE0-D3(BJ)": 7.18, "r²SCAN-D4": 7.24, "B2GP-PLYP-D3(BJ)": 7.17, "CCSD(T)": 7.23}, "Hartree–Fock_orbitals_[binding_eV,kinetic_eV,electrons]": [[7.9, 15.5, 1, "moved to the ionisation energy"], [10.3, 24.9, 2], [10.8, 25.5, 2], [14.6, 25.8, 6], [14.8, 21.6, 1], [15.0, 24.3, 5], [15.3, 19.4, 1], [16.3, 15.8, 1], [24.8, 32.7, 4], [25.4, 29.8, 2], [305.0, 436.0, 6]], "BEB_cross_section_Å²": {"8 eV": 0.176, "10 eV": 0.612, "12 eV": 1.37, "15 eV": 2.61, "20 eV": 5.89, "30 eV": 10.1, "50 eV": 13.1, "70 eV": 13.4, "100 eV": 12.7, "200 eV": 9.63, "500 eV": 5.46, "1000 eV": 3.26}, "its_peak": {"eV": 65, "Å²": 13.4}, "BEB_rate_coefficient_for_Maxwellian_electrons_m³_per_s": {"kT = 2 eV": {"value": 8e-16, "with_the_methods'_highest_and_lowest_ionisation_energies": [7.9e-16, 8.2e-16]}, "kT = 3 eV": {"value": 4.5e-15, "with_the_methods'_highest_and_lowest_ionisation_energies": [4.5e-15, 4.6e-15]}, "kT = 5 eV": {"value": 2.3e-14, "with_the_methods'_highest_and_lowest_ionisation_energies": [2.3e-14, 2.3e-14]}, "kT = 10 eV": {"value": 1.1e-13, "with_the_methods'_highest_and_lowest_ionisation_energies": [1.1e-13, 1.1e-13]}}, "on_G₀W₀'s_levels": {"G₀W₀_levels_[binding_eV,kinetic_eV,electrons,make-up]": [[7.5, 16.5, 1, "59% Sn 5p"], [9.9, 25.8, 2, "72% C 2p"], [10.2, 26.3, 2, "72% C 2p"], [13.8, 26.3, 6, "59% C 2p, 38% H 1s"], [14.1, 24.5, 6, "59% C 2p, 36% H 1s"], [14.4, 17.7, 1, "55% C 2p, 33% Sn 5s"], [14.9, 16.4, 1, "49% C 2p, 40% Sn 5s"], [21.8, 33.6, 4, "52% C 2s, 40% H 1s"], [22.3, 29.9, 2, "51% C 2s, 36% H 1s"], [279.1, 435.6, 6, "99% C 1s", "DFT's"]], "BEB_cross_section_Å²": {"8 eV": 0.0944, "10 eV": 0.496, "12 eV": 1.39, "15 eV": 3.03, "20 eV": 6.65, "30 eV": 11.3, "50 eV": 14.4, "70 eV": 14.6, "100 eV": 13.7, "200 eV": 10.4, "500 eV": 5.86, "1000 eV": 3.5}, "its_peak": {"eV": 64, "Å²": 14.7}, "BEB_rate_coefficient_for_Maxwellian_electrons_m³_per_s": {"kT = 2 eV": 7.7e-16, "kT = 3 eV": 4.7e-15, "kT = 5 eV": 2.6e-14, "kT = 10 eV": 1.2e-13}, "agreement": "Its first level, at 7.50 eV, is 4% above ωB97M-V's vertical ionisation energy without its spin–orbit shift. Its peak is 9% above that on Hartree–Fock's levels, and its rate at kT = 3 eV is 4% above theirs."}, "in_ωB97M-V": {"dipole_moment_D": 0.24, "mean_polarisability_Å³": 12.9}, "atoms_in_ωB97X-D3(BJ)_Å": "Sn 0.000 0.000 0.000; C 1.454 -0.323 1.553; H 2.475 -0.176 1.174; H 1.274 0.399 2.367; H 1.373 -1.340 1.964; C -1.953 -0.219 0.878; H -2.055 0.502 1.705; H -2.094 -1.233 1.278; H -2.742 -0.018 0.139; C 0.194 2.039 -0.660; H -0.558 2.279 -1.425; H 0.043 2.710 0.202; H 1.194 2.225 -1.077", "run_times": ["ωB97X-D3(BJ) relaxations of a neutral species, with its vibrations, and its single points in four functionals and with spin–orbit coupling, and its ions at that structure, its Hartree–Fock orbitals and its dipole in small fields, in PySCF (13 atoms): 539 s on 4 vCPUs (AMD EPYC).", "ωB97X-D3(BJ) single points of a neutral and its cation, with the neutral's Hartree–Fock orbitals and G0W0 levels, in PySCF (13 atoms): 77 s on 4 vCPUs (Intel Xeon)."]}